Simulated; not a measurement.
{"formula": "Cr2NiRh6", "space_group": "C2/m", "property": "electric field gradients and quadrupole couplings", "method": {"name": "r²SCAN", "program": "our DFT code", "known_error": "In our tests on 74 crystals, none a known magnet or with a U, 83 quadrupole couplings lay typically 10% from the measured ones, but small ones can be far off, and in four salts with nearly degenerate d orbitals Fe's Mössbauer splittings were mostly 1.6 to 3 times too large."}, "notes": ["The gradients are for atoms at rest. Vzz is the tensor's principal value of largest size. A coupling is the size of eQVzz/h, for the isotope's tabulated quadrupole moment Q (Stone, IAEA, INDC(NDS)-0833, 2021). A site's number counts its element's sites in the structure's order.", "The gradient at Ni is less sure than the known error says. In our repeats of gradients over 0.3 × 10²¹ V/m² that passed our other checks, our DFT code's and VASP's sizes differed by over a quarter at 17 of 48 sites of Ni and 12 of 44 of Ir, against 4% of all others.", "The gradients are those of the magnetic state, whose order, uneven filling of the orbitals or slight distortion can give a site a gradient or an asymmetry that the structure's symmetry forbids. Where it makes a site's atoms differ, the largest is given. An NQR line leaves out the hyperfine field of that order, which would split it.", "The remaining notes are on the crystal's structure and ground state.", "r²SCAN puts the magnetic metals Cr, Fe and Co too low in energy beside many of their compounds, so one that has been made can seem unstable, most of all where that element is among its competing phases.", "r²SCAN can give a metal moments that are too large, or that the real one lacks, and can choose the wrong order."], "caution": "Some of these results are doubtful; see the notes after them.", "structure": {"cell": {"a": 8.35, "b": 3.794, "c": 7.952, "beta": 107.45}, "sites": [["Cr", "4i", 0.3338, 0, 0.7812], ["Ni", "2a", 0, 0, 0], ["Rh", "4i", 0.0009, 0, 0.3299], ["Rh", "4i", 0.3322, 0, 0.4429], ["Rh", "4i", 0.3355, 0, 0.1065]], "relaxed_in": "r²SCAN", "starting_structure": "a calculated one from the Alexandria database"}, "values": {"sites": {"Cr": {"Vzz_1e21_V_per_m2": -1.0, "asymmetry": 0.4, "Vzz_axis": "at 37° to its shortest bond (to Rh)", "isotope": "53Cr", "quadrupole_coupling_size_MHz": 3.62, "highest_NQR_line_MHz": 1.86}, "Ni": {"Vzz_1e21_V_per_m2": -1.73, "asymmetry": 0.38, "isotope": "61Ni", "quadrupole_coupling_size_MHz": 6.77, "highest_NQR_line_MHz": 3.47}, "Rh1": {"Vzz_1e21_V_per_m2": 1.64, "asymmetry": 0.35}, "Rh2": {"Vzz_1e21_V_per_m2": -1.6, "asymmetry": 0.54}, "Rh3": {"Vzz_1e21_V_per_m2": 2.74, "asymmetry": 0.34}}}, "ground_state": {"method": "r²SCAN", "program": "our DFT code", "energy_above_hull_meV_per_atom": 64, "magnetic_order": "ferrimagnetic"}, "notes_on_the_results": {"notes": ["By Löwdin's projections, Cr's d orbitals hold 4.90 electrons, and dxy + dx²−y² − (dxz + dyz)/2 − dz² is −0.03, with z along the axis of Vzz. These counts move charge from anions to cations, so they compare only between sites with like neighbours, and to about 0.03 electron. A positive imbalance makes Vzz more positive, but uneven p orbitals, which aren't counted, often outweigh it.", "At Ni, Rh1, Rh2 and Rh3, a coarser mesh of k-points may change the gradient by up to a quarter, or by 0.04 × 10²¹ V/m² where it is small."]}, "run_times": {"this_property": ["Our DFT code, r²SCAN single point with electric field gradients, 2 runs (9 atoms, spin-polarised): 2.4 min (1,600 k-points) and 4.5 min (3,456 k-points) on 16 vCPUs (Intel Xeon).", "Our DFT code, r²SCAN single point (9 atoms, 768 k-points, spin-polarised): 81 s on 16 vCPUs (Intel Xeon).", "Together these used 2.2 vCPU-hours."]}}